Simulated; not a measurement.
{"formula": "Cu3PSe4", "space_group": "I-42m", "property": "point defect", "of": {"defect": "Br on Se's site"}, "method": {"name": "HSE06 supercell at one k-point, with the atoms held where r²SCAN left them after a search in PBEsol, and corrected for its size", "program": "VASP 6.6.1, with our DFT code for the band gap and the permittivities, our DFT code for the step to the valence-band top, and pydefect 0.10.1 for the correction", "known_error": "Twenty donors' levels were 0.13 eV from measured ones on average, but the eight deeper than 0.1 eV were 0.3 off and the worst 1.2. Any check of this hybrid's levels against measurement, here or in the notes, used r²SCAN's step from the supercell's highest filled level to the valence-band top. None was repeated with the hybrid's own step, which is used here. That step is calculated in our DFT code, and is taken to be the same in VASP."}, "notes": ["Only the nearest neighbours are listed, so longer bonds may be left out.", "The remaining notes are on the crystal's structure and ground state.", "r²SCAN puts Cu's and Ag's filled d levels too high, so such a compound's gap is typically 0.6 to 1.1 eV too narrow, and can close."], "caution": "Some of these results are doubtful; see the notes after them.", "values": {"host_band_gap_eV": 0.95, "stable_charges": [0, -1], "further_charges_may_be_stable": true, "transition_levels": [{"charges": "0/-1", "above_valence_band_eV": null, "below_conduction_band_eV": null}]}, "structure": {"cell": {"a": 5.497, "c": 10.826}, "sites": [["Cu", "2a", 0, 0, 0], ["Cu", "4d", 0, 0.5, 0.25], ["P", "2b", 0, 0, 0.5], ["Se", "8i", 0.239, 0.239, 0.3767]], "relaxed_in": "r²SCAN", "starting_structure": "a calculated one from the Open Quantum Materials Database"}, "ground_state": {"method": "r²SCAN", "program": "our DFT code", "energy_above_hull_meV_per_atom": 0, "magnetic_order": "none"}, "notes_on_the_results": {"notes": ["Charges from +1 to −1 were calculated, in a supercell of 48 atoms whose images lie 10.2 Å apart. There, at one mean-value k-point, away from Γ, VASP relaxed twelve defect structures with PBEsol, and then, with r²SCAN, the best at each charge that the defect held. A relaxation stops, often at its first step in the second functional, once it is predicted to gain under 4 meV more in the first or 8 meV in the second, and that gain is counted. One that runs out of steps may have up to 50 meV left. The size correction (after Kumagai and Oba) uses a static permittivity of 14.1 to 14.2 by axis, from our DFT code's perturbation theory with r²SCAN. That functional gives this crystal a direct gap of only 0.28 eV, so the permittivity is a rough one, from a coarse k-mesh that avoids the points of high symmetry.", "VASP then ran HSE06 on three of the defect's structures and on the perfect cell, with the atoms held. Those are the states that were stable in r²SCAN or might become so, and the hybrid hasn't tested any other charge. The valence-band top is the perfect cell's highest level, moved by HSE06's own step from its k-point to the true top, and the gap of 1.0 eV is HSE06's by our DFT code. The step from the perfect cell's highest filled level to the valence-band top is 0.19 eV, by two HSE06 runs in our DFT code on r²SCAN's structures: the perfect supercell at its one k-point, and the crystal's own cell on a k-mesh. Having only one k-point shifts that level, usually downwards through the exact exchange, and counting the step from it cancels that error.", "A carrier is widely spread in the hybrid. In so small a cell its exchange with itself and the size correction then make its level too deep, so that isn't settled. In our tests such acceptors came out 0.15 to 0.35 eV deeper than measured.", "A charge of +1 isn't counted, since its last carriers are probably the band's own, which only so small a cell holds near the defect.", "As the Fermi level rises through the gap, the defect's charge seems to go from +1 to 0, then −1. (+1/0) isn't settled, and came out 0.14 eV above the valence-band top and 0.82 eV below the conduction-band bottom. (0/−1) isn't settled, and came out 0.42 eV above the valence-band top and 0.53 eV below the conduction-band bottom.", "Counting from the valence-band top, the study from r²SCAN's energies, in the same gap, has (0/−1) at 0.06 eV.", "At a charge of +1, it has 3 Cu at 2.46 Å and 1 P at 2.93 Å, where Se had 1 P at 2.29 Å and 3 Cu at 2.38 to 2.43 Å, and lies 0.4 Å off the site. At a charge of 0, with one unpaired electron and 55% of the atoms' spin on one P, one Br and three Se, it has 3 Cu at 2.45 Å, where Se had 1 P at 2.29 Å and 3 Cu at 2.38 to 2.43 Å (of which 1 P is now 3.06 Å away), and lies 0.6 Å off the site. At a charge of −1, it has 3 Cu at 2.45 Å, where Se had 1 P at 2.29 Å and 3 Cu at 2.38 to 2.43 Å (of which 1 P is now 3.82 Å away), and one P atom has moved 1.5 Å away from the defect's site.", "At a charge of +1 a carrier has a wide orbital, which in so small a cell gains up to 0.13 eV too much by exchange with itself, so it may be bound that much less.", "Another form of this crystal is 4 meV per atom lower, so this one may be unstable to a distortion that this supercell can't hold."]}, "run_times": {"this_property": ["Our DFT code, r²SCAN single point (8 atoms, 75 k-points): 7 s on 4 vCPUs (AMD EPYC).", "Our DFT code, HSE06 single point with band energies (8 atoms, 5×5×5 k-mesh, bands at 3 k-points): 78 s on 16 vCPUs (AMD EPYC).", "Our DFT code, HSE06 single point (8 atoms, 5×5×5 k-mesh): 36 s on 16 vCPUs (AMD EPYC).", "Our DFT code, r²SCAN single point with band energies (8 atoms, 147 k-points, bands at 4 k-points): 11 s on 4 vCPUs (AMD EPYC).", "Our DFT code, r²SCAN DFPT permittivity and Born charges with their ground state (8 atoms, 75 k-points): 13 min on 4 vCPUs (AMD EPYC).", "Our DFT code, r²SCAN DFPT Γ-point phonons with their ground state (8 atoms, 75 k-points): 15 min on 16 vCPUs (AMD EPYC).", "pydefect, finite-size charge corrections, 13 runs: 2 s each on 4 vCPUs, summing to 26 s.", "Our DFT code, HSE06 single point of the perfect supercell for the step to the valence-band top (48 atoms, 1 k-point): 25 s on 16 vCPUs (Intel Xeon).", "Our DFT code, HSE06 single point with band edges for the step to the valence-band top (8 atoms, 125 k-points): 32 s on 16 vCPUs (Intel Xeon).", "Its runs, timed or not, include those on the perfect crystal, and the semilocal search for the defect's structures."]}}